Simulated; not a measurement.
{"title": "Selective deposition: binding and first reactions of MoCl₅ [molybdenum pentachloride] on Si(110), with one H on each top Si atom", "notation": "A star marks what is bound to the surface.", "series": [{"series": "Selective deposition: MoCl₅ [molybdenum pentachloride] on each surface", "what_changes": "the surface"}, {"series": "Selective deposition: each precursor on Si(110), with one H on each top Si atom", "what_changes": "the precursor"}], "method": {"slab": "The slab was cut from the bulk crystal, with 5 atomic layers and an H-capped back. The lowest layer and its H are held. For this record DFT relaxed all but the 24 held atoms of the slab's 84 (Si₆₀H₂₄), in a periodic cell of 11.53 by 10.87 Å at 90° (1.25 nm²) that is 30 Å high.", "dft": "Plane-wave PAW DFT, with a cutoff of 510 eV (around which the plane waves fade out), a 2×2 mesh of k-points shifted from Γ by 0.5 and 0.5 of a step, Gaussian smearing of 0.01 eV and a dipole correction. Each gas is one molecule in a box, at the same cutoff. Structures were converged on r²SCAN+rVV10's own forces, to 0.03 eV/Å unless a doubt says otherwise, by our optimiser, in which a learned potential only chooses the next point. Each energy is then a single point with a search for lower electronic states, magnetic ones included. The values in HSE06-D3(BJ), optB88-vdW and rev-vdW-DF2 are such single points on r²SCAN+rVV10's structures, and not those methods' own minima or saddles. ωB97M-V was run only where r²SCAN+rVV10 gives the slab a gap of over 1.2 eV in all the states concerned.", "search_for_poses": "Poses of the whole molecule were proposed by the learned potential PET-MAD-S 1.6.0 and another learned potential, from 208 starts and by brief heating. DFT relaxed 7 of the lowest. The bound state is the lowest that stayed whole, of those and of the reactions' own starts, and a lower one may exist.", "search_for_reactions": "The sorts of reaction were chosen by rule, from the molecule's groups and the face's sites. Each was searched with the potential PET-MAD (PET-MAD-S 1.6, learned from r²SCAN without spin), with D3(BJ) added, from many docked starts at a few sites of each kind and from the lowest poses, by climbing from half-made bonds and by driving them. A second search with a learned potential proposed further paths. DFT followed the likeliest paths of the likeliest sorts, going by their tops and by how firmly their products are held. A product is its own path's, and a lower one may lie at another site. A saddle has a negative curvature in DFT, and was followed down on both sides. No barrier was searched for between the gas, the bound state and a path's own start. A lower path, or another reaction altogether, may exist.", "warnings": "The optimiser's points go through the program's interface for dynamics, which can warn of a trajectory's energy whenever the search jumps to an unrelated structure. A real change of electronic state at a given structure shows against its single point, and is then listed as a doubt.", "states": "All of these are r²SCAN+rVV10's, unless a key names another method. An atom's number is its place in the cell, and a bonded neighbour is any atom within about 1.3 times the sum of the covalent radii, which at a saddle can be a mere contact. Energies count from the surface before the step, with any arriving gas far away. An imaginary wavenumber is from DFT's curvature along a direction that the optimiser's model gave, so its size is a lower limit. Bader's charges are left out where their basins were doubtful, and on a slab with covalent bonds between like atoms, where their signs can mislead. Löwdin's are on another scale, and are too positive by the electrons that their orbitals miss, as their mean shows. Atoms' moments are Hirshfeld's. A slab's gap and edges are those of the whole thin slab at its k-points, surface states and underside included, so they aren't the material's own. Those points omit Γ, so they can overstate even the slab's gap, and serve only to compare states. Where a molecule has no bound empty level, its LUMO is a state of its box. The dipole is the whole cell's, and is positive where its positive end is on top. Lists of vibrations hold the other atoms still, and so can give a smaller imaginary one. Positions are those of the molecule and the atoms that hold it, with the vacuum along +z."}, "known_errors": ["This method's transition states missed our check against measurements: r²SCAN+rVV10 put 18 of 19, mostly of small molecules on silicon and metals, lower against the gas than experiments do, and was off by 0.38 eV on average (76% of their mean size, or 3.7 decades in a rate at 250 °C), and rev-vdW-DF2 by 0.30 eV (59%). A second check judged r²SCAN+rVV10's mean errors by pass marks that we fixed beforehand. Its measurements are mostly of small molecules, and its desorptions mostly of weakly bound ones, near 200 K. The 55 free-energy barriers to desorption from metals were 22% off, mostly too high, which passes, but is no better than guessing one value for all (rev-vdW-DF2 was 30% off, mostly too low, and misses). Without Au and Ag r²SCAN+rVV10's error is 32%, which would miss. The 31 on bare oxides and graphite were 18% off, which passes (rev-vdW-DF2 was 29% off, and misses). The 20 prefactors of desorption were 1.5 decades off, mostly too high, which only just passes, but is no better than guessing one value for all. The 16 free-energy barriers to a first reaction on metals were 26% off, mostly too low, which misses (rev-vdW-DF2 was 26% off, mostly too low, and misses). The 14 free-energy barriers to a layer's decomposition on metals were 51% off, mostly too high, which misses, and is no better than guessing one value for all (rev-vdW-DF2 was 50% off, and misses). The worst was four times too high, in a perfect layer that left its fragments no free site, and 3 more layers gave no value. The 10 chances that a precursor reacts at a collision were 4.2 decades off, too high in 8, which misses, and is no better than guessing one value for all (rev-vdW-DF2 was 4.0 decades off, too high in 8, and misses). About half of those references are our estimates from the dose that saturates a face, whereas the calculation is for its best site. The 12 chances that H₂ or CH₄ reacts at a collision with a metal were 1.6 decades off, too high in 12, which passes (rev-vdW-DF2 was 1.0 decades off, too high in 10, and passes). The 43 full layers' densities were 27% off, which misses. On metals the outcome was right for 42 of 43 molecules that react on heating, and 18 of 27 that leave whole, which misses. Another 5 of its slowest cases hadn't ended. No rate was checked for a precursor of Mo, Ru or Hf, on a native oxide, or for any precursor on a layer.", "In r²SCAN+rVV10, 39 bound states moved by 0.02 eV on average (1% of the binding), and by 0.2 eV at most. The tops of 34 fastest reactions moved by 0.11 eV (11% of the barrier): four were lower by 0.1 to 0.5 eV, and three were higher, the worst by 0.8 and 1.2 eV. Once a slower reaction's top fell by 0.5 eV, which made it the fastest. Both searches share their potentials and their rules for sites, so they can miss the same path.", "Outside the rates, energies are electronic ones, extrapolated to no smearing, with no zero-point, thermal or entropy terms and no spin–orbit coupling. They hold for this slab and coverage, and the slab's size wasn't varied for this case.", "The face is one ideal slab, without steps, defects or impurities other than any that its description names, and it carries one such molecule in each cell.", "These are calculated steps on ideal slabs, and no forecast of whether or where a film grows, even where the methods agree. A rule that we built on such steps called 22 of 50 published cases of selective deposition rightly (44%), where always saying “no selectivity” gets 25."], "binding": {"value": {"quantity": "adsorption energy, which is negative where it binds. With its sign turned it's the barrier to desorption, if none lies in the way of adsorption", "eV": {"r²SCAN+rVV10": -0.49, "HSE06-D3(BJ)": -0.62, "optB88-vdW": -0.64, "rev-vdW-DF2": -0.48}, "agreement": "The slab's 4 methods with dispersion agree on the sign, and span 0.16 eV, or 33% of r²SCAN+rVV10's value."}, "relaxed_poses_above_the_lowest_in_r²SCAN+rVV10_eV": "0.00, 0.00, 0.01, 0.02, 0.04, 0.47 (it reacted), 0.95 (it reacted). These are the relaxations' own energies, before any search for a lower magnetic state.", "held_by": "no bond or hydrogen bond, going by distances", "shortest_distances_Å": {"its Mo to the face's H": 2.92}, "its_most_stretched_bond": "Mo–Cl, by 4%", "states": {"the surface alone": {"bonded_neighbours_Å": {"H75": "Si51 1.50", "H77": "Si53 1.50"}, "loewdin_charges_e": {"H75": -0.05, "H77": -0.05, "mean of all atoms": 0.04}, "gap_eV": {"r²SCAN+rVV10": 2.07, "HSE06-D3(BJ)": 2.5}, "band_edges_from_the_vacuum_eV": {"r²SCAN+rVV10": {"highest_filled": -5.3, "lowest_empty": -3.23}, "HSE06-D3(BJ)": {"highest_filled": -5.52, "lowest_empty": -3.02}}, "dipole_e_Å": 0.0}, "the free molecule": {"bonded_neighbours_Å": {"Mo85": "Cl90 2.22, Cl89 2.24, Cl86 2.24, Cl88 2.31, Cl87 2.31", "Cl88": "Mo85 2.31"}, "loewdin_charges_e": {"Mo85": 1.19, "Cl88": -0.26, "mean of all atoms": 0.04}, "moments_muB": {"molecule": 1.0, "Mo85": 0.79}, "homo_lumo_gap_eV": {"r²SCAN+rVV10": 0.49, "HSE06-D3(BJ)": 1.66}}, "the bound molecule": {"bonded_neighbours_Å": {"H75": "Si51 1.50", "H77": "Si53 1.49", "Mo85": "Cl89 2.19, Cl88 2.28, Cl87 2.28, Cl90 2.31, Cl86 2.31", "Cl88": "Mo85 2.28"}, "loewdin_charges_e": {"H75": -0.08, "H77": -0.04, "Mo85": 1.16, "Cl88": -0.23, "mean of all atoms": 0.04}, "moments_muB": {"cell": 1.0, "Mo85": 0.98}, "gap_eV": {"r²SCAN+rVV10": 0.02, "HSE06-D3(BJ)": 0.03}, "dipole_e_Å": -0.21}}, "vibrations": {"method": "r²SCAN+rVV10, harmonic, with imaginary wavenumbers written as negative", "moving_atoms": "Cl5Mo", "zero_point_energy_less_the_reactants_eV": 0.01, "wavenumbers_per_cm": [457, 404, 371, 363, 307, 197, 174, 170, 143, 130, 105, 54, 47, 34, 27, 27, 23, 11]}, "positions_Å": "Si51 9.61 4.09 14.89; Si53 13.47 4.08 14.86; H75 9.61 3.16 16.07; H77 13.53 3.17 16.05; Mo85 9.61 3.27 18.99; Cl86 9.60 5.54 18.53; Cl87 7.47 3.26 18.22; Cl88 11.75 3.27 18.22; Cl89 9.61 3.29 21.18; Cl90 9.61 1.00 18.57"}, "notes_on_the_binding": ["HSE06-D3(BJ)'s values are less sure, since the program warned of the bound molecule (gap may close)."], "reactions": [{"sort": "exchange of its Cl with the face's Si–H", "equation": "Si–H* + MoCl₅ → Si–MoCl₄* + HCl", "reacting_bonds": {"where_the_path's_search_began": "at a SiH bonded to three Si, with that group's own hydrogen", "bonds_to_form": ["H75–Cl90", "Mo85–Si51"], "bonds_to_break": ["Si51–H75"], "bonds_free_to_break_or_stay": ["Mo85–Cl90"]}, "outcome": "Three saddles were found on the path. The product has a lower form, which a learned potential found and DFT relaxed, and the way to it wasn't calculated. The energy with all the products on the surface is that of intermediate 4, which lies below the path's end.", "doubts": ["Some of these results are doubtful; see the notes after them."], "values": [{"quantity": "barrier, from the bound molecule to the highest saddle", "eV": {"r²SCAN+rVV10": 1.03, "HSE06-D3(BJ)": 0.62, "optB88-vdW": 1.27, "rev-vdW-DF2": 1.26}, "agreement": "The slab's 4 methods with dispersion span 0.65 eV, or 63% of r²SCAN+rVV10's value."}, {"quantity": "energy of the highest saddle, from the reactants apart", "eV": {"r²SCAN+rVV10": 0.54, "HSE06-D3(BJ)": 0.0, "optB88-vdW": 0.63, "rev-vdW-DF2": 0.79}, "agreement": "The slab's 4 methods with dispersion span 0.79 eV, or 146% of r²SCAN+rVV10's value."}, {"quantity": "reaction energy with all the products on the surface, from the reactants apart", "eV": {"r²SCAN+rVV10": 0.4, "HSE06-D3(BJ)": -0.03, "optB88-vdW": 0.3, "rev-vdW-DF2": 0.4}, "agreement": "The slab's 4 methods with dispersion lie on both sides of zero, and span 0.43 eV, or 108% of r²SCAN+rVV10's value."}, {"quantity": "reaction energy with the by-product in the gas, from the reactants apart", "eV": {"r²SCAN+rVV10": 0.73, "HSE06-D3(BJ)": 0.32, "optB88-vdW": 0.66, "rev-vdW-DF2": 0.7}, "agreement": "The slab's 4 methods with dispersion agree on the sign, and span 0.41 eV, or 56% of r²SCAN+rVV10's value."}, {"quantity": "the same, with the product in its settled form", "eV": {"r²SCAN+rVV10": 0.44, "HSE06-D3(BJ)": 0.04, "optB88-vdW": 0.34, "rev-vdW-DF2": 0.4}, "agreement": "The slab's 4 methods with dispersion agree on the sign, and span 0.40 eV, or 91% of r²SCAN+rVV10's value."}, {"quantity": "desorption energy of the by-product, which includes the surface's relaxation afterwards, with no barrier searched for", "eV": {"r²SCAN+rVV10": 0.33, "HSE06-D3(BJ)": 0.35, "optB88-vdW": 0.36, "rev-vdW-DF2": 0.3}, "agreement": "The slab's 4 methods with dispersion agree on the sign, and span 0.06 eV, or 18% of r²SCAN+rVV10's value."}], "notes": ["Where two minima follow each other on the path, the saddle between them wasn't located. They can differ in conformation or in bonding.", "HSE06-D3(BJ)'s values are less sure, since the program warned of the path's start and saddle 3 (gap may close, dispersion reference change)."], "states": [{"state": "the path's start", "is": "a minimum", "energy_eV": -0.47, "lengths_Å": {"H75–Cl90": 3.53, "Mo85–Si51": 4.61, "Si51–H75": 1.49, "Mo85–Cl90": 2.33}, "bonded_neighbours_Å": {"Si51": "H75 1.49, Si48 2.34, Si58 2.34, Si60 2.34", "H75": "Si51 1.49", "Mo85": "Cl89 2.21, Cl88 2.26, Cl87 2.26, Cl86 2.31, Cl90 2.33", "Cl90": "Mo85 2.33"}, "loewdin_charges_e": {"Si51": 0.15, "H75": -0.06, "Mo85": 1.17, "Cl90": -0.31, "mean of all atoms": 0.04}, "moments_muB": {"cell": 1.01, "Mo85": 1.0}, "gap_eV": {"r²SCAN+rVV10": 0.02, "HSE06-D3(BJ)": 0.02}, "dipole_e_Å": -0.38}, {"state": "saddle 1", "is": "a saddle", "energy_eV": 0.37, "lengths_Å": {"H75–Cl90": 1.43, "Mo85–Si51": 4.73, "Si51–H75": 1.98, "Mo85–Cl90": 2.62}, "angles_deg": {"Si51–H75–Cl90": 180, "Mo85–Cl90–H75": 102, "H75–Si51–Mo85": 33, "Cl90–Mo85–Si51": 45}, "imaginary_wavenumber_per_cm": 153, "bonded_neighbours_Å": {"Si51": "Si60 2.33, Si58 2.33, Si48 2.34", "H75": "Cl90 1.43", "Mo85": "Cl89 2.25, Cl87 2.26, Cl88 2.26, Cl86 2.27, Cl90 2.62", "Cl90": "H75 1.43, Mo85 2.62"}, "loewdin_charges_e": {"Si51": 0.04, "H75": 0.14, "Mo85": 1.1, "Cl90": -0.13, "mean of all atoms": 0.04}, "moments_muB": {"cell": 1.0, "Mo85": 1.53, "Si51": -0.34, "Cl86": 0.15, "Cl90": -0.14}, "gap_eV": {"r²SCAN+rVV10": 0.61, "HSE06-D3(BJ)": 1.06}, "dipole_e_Å": -0.79}, {"state": "intermediate 1", "is": "a minimum", "energy_eV": 0.37, "lengths_Å": {"H75–Cl90": 1.39, "Mo85–Si51": 4.78, "Si51–H75": 2.1, "Mo85–Cl90": 2.66}}, {"state": "intermediate 2", "is": "a minimum", "energy_eV": 0.42, "lengths_Å": {"H75–Cl90": 1.31, "Mo85–Si51": 4.51, "Si51–H75": 4.33, "Mo85–Cl90": 2.78}}, {"state": "saddle 2", "is": "a saddle", "energy_eV": 0.5, "lengths_Å": {"H75–Cl90": 1.29, "Mo85–Si51": 4.14, "Si51–H75": 4.73, "Mo85–Cl90": 3.66}, "angles_deg": {"Si51–H75–Cl90": 122, "Mo85–Cl90–H75": 82, "H75–Si51–Mo85": 49, "Cl90–Mo85–Si51": 90}, "imaginary_wavenumber_per_cm": 30, "bonded_neighbours_Å": {"Si51": "Si58 2.33, Si60 2.33, Si48 2.34", "H75": "Cl90 1.29", "Mo85": "Cl89 2.23, Cl86 2.24, Cl87 2.24, Cl88 2.25", "Cl90": "H75 1.29"}, "loewdin_charges_e": {"Si51": 0.0, "H75": 0.26, "Mo85": 1.11, "Cl90": -0.18, "mean of all atoms": 0.04}, "moments_muB": {"cell": 3.0, "Mo85": 1.55, "Si51": 0.55, "Cl88": 0.13, "Cl87": 0.13}, "gap_eV": {"r²SCAN+rVV10": 0.94, "HSE06-D3(BJ)": 1.43}, "dipole_e_Å": -0.22}, {"state": "intermediate 3", "is": "a minimum", "energy_eV": 0.5, "lengths_Å": {"H75–Cl90": 1.29, "Mo85–Si51": 4.17, "Si51–H75": 4.71, "Mo85–Cl90": 4.3}}, {"state": "saddle 3", "is": "a saddle", "energy_eV": 0.54, "lengths_Å": {"H75–Cl90": 1.29, "Mo85–Si51": 3.15, "Si51–H75": 5.12, "Mo85–Cl90": 4.4}, "angles_deg": {"Si51–H75–Cl90": 114, "Mo85–Cl90–H75": 37, "H75–Si51–Mo85": 42, "Cl90–Mo85–Si51": 98}, "imaginary_wavenumber_per_cm": 37, "bonded_neighbours_Å": {"Si51": "Si60 2.34, Si58 2.34, Si48 2.38, Mo85 3.15", "H75": "Cl90 1.29", "Mo85": "Cl86 2.24, Cl87 2.24, Cl88 2.27, Cl89 2.27, Si51 3.15", "Cl90": "H75 1.29"}, "loewdin_charges_e": {"Si51": -0.04, "H75": 0.26, "Mo85": 1.06, "Cl90": -0.19, "mean of all atoms": 0.04}, "moments_muB": {"cell": 1.0, "Mo85": 1.45, "Si51": -0.38, "Cl89": 0.11}, "gap_eV": {"r²SCAN+rVV10": 0.62, "HSE06-D3(BJ)": 0.94}, "dipole_e_Å": -0.54}, {"state": "intermediate 4", "is": "a minimum", "energy_eV": 0.4, "lengths_Å": {"H75–Cl90": 1.3, "Mo85–Si51": 2.69, "Si51–H75": 5.17, "Mo85–Cl90": 4.39}}, {"state": "the path's end", "is": "a minimum", "energy_eV": 0.54, "lengths_Å": {"H75–Cl90": 1.28, "Mo85–Si51": 2.71, "Si51–H75": 6.06, "Mo85–Cl90": 4.35}, "bonded_neighbours_Å": {"Si51": "Si60 2.37, Si58 2.37, Si48 2.41, Mo85 2.71", "H75": "Cl90 1.28", "Mo85": "Cl86 2.22, Cl88 2.26, Cl87 2.26, Cl89 2.30, Si51 2.71", "Cl90": "H75 1.28"}, "loewdin_charges_e": {"Si51": -0.06, "H75": 0.25, "Mo85": 1.03, "Cl90": -0.18, "mean of all atoms": 0.04}, "moments_muB": {"cell": 1.0, "Mo85": 1.08, "Si51": -0.12}, "gap_eV": {"r²SCAN+rVV10": 0.64, "HSE06-D3(BJ)": 0.96}, "dipole_e_Å": -0.55}, {"state": "the surface after the step", "is": "a minimum", "lengths_Å": {"Mo85–Si51": 2.7}, "bonded_neighbours_Å": {"Si51": "Si60 2.37, Si58 2.37, Si48 2.41, Mo85 2.70", "Mo85": "Cl86 2.21, Cl87 2.26, Cl88 2.26, Cl89 2.30, Si51 2.70"}, "loewdin_charges_e": {"Si51": -0.06, "Mo85": 1.02, "mean of all atoms": 0.04}, "moments_muB": {"cell": 1.0, "Mo85": 1.05, "Si51": -0.11}, "gap_eV": {"r²SCAN+rVV10": 0.66, "HSE06-D3(BJ)": 0.98}, "band_edges_from_the_vacuum_eV": {"r²SCAN+rVV10": {"highest_filled": -5.92, "lowest_empty": -5.26}, "HSE06-D3(BJ)": {"highest_filled": -6.2, "lowest_empty": -5.21}}, "dipole_e_Å": -0.44}, {"state": "the leaving gas", "is": "a molecule of HCl", "lengths_Å": {"H75–Cl90": 1.28}, "bonded_neighbours_Å": {"H75": "Cl90 1.28", "Cl90": "H75 1.28"}, "loewdin_charges_e": {"H75": 0.28, "Cl90": -0.19, "mean of all atoms": 0.05}, "homo_lumo_gap_eV": {"r²SCAN+rVV10": 7.77, "HSE06-D3(BJ)": 8.29}}, {"state": "the settled product", "bonded_neighbours_Å": {"Si51": "Si60 2.37, Si58 2.37, Si48 2.42, Mo85 2.53", "Mo85": "Cl87 2.25, Cl88 2.25, Cl89 2.30, Cl86 2.32, Si51 2.53"}, "loewdin_charges_e": {"Si51": -0.02, "Mo85": 1.01, "mean of all atoms": 0.04}, "moments_muB": {"cell": 1.0, "Mo85": 0.84}, "gap_eV": {"r²SCAN+rVV10": 0.27, "HSE06-D3(BJ)": 0.81}, "dipole_e_Å": -0.34}, {"state": "the products together on the surface", "bonded_neighbours_Å": {"Si51": "Si58 2.37, Si60 2.37, Si48 2.41, Mo85 2.69", "H75": "Cl90 1.30", "Mo85": "Cl86 2.21, Cl88 2.26, Cl87 2.26, Cl89 2.34, Si51 2.69", "Cl90": "H75 1.30"}, "loewdin_charges_e": {"Si51": -0.05, "H75": 0.26, "Mo85": 1.02, "Cl90": -0.22, "mean of all atoms": 0.04}, "moments_muB": {"cell": 1.0, "Mo85": 1.1, "Si51": -0.12}, "gap_eV": {"r²SCAN+rVV10": 0.56, "HSE06-D3(BJ)": 0.87}, "dipole_e_Å": -0.5}], "vibrations_at_its_top": {"method": "r²SCAN+rVV10, harmonic, with imaginary wavenumbers written as negative", "moving_atoms": "HCl5MoSi", "zero_point_energy_less_the_reactants_eV": -0.03, "wavenumbers_per_cm": [2866, 429, 418, 382, 371, 366, 339, 252, 216, 138, 132, 125, 112, 104, 96, 63, 48, 47, 45, 41, 40, 27, 23, -37]}, "positions_Å": {"saddle 3": "Si48 9.61 2.74 13.08; Si51 9.61 4.19 14.97; Si58 7.63 5.44 14.90; Si60 11.58 5.44 14.90; H75 10.54 0.81 18.70; Mo85 9.58 4.08 18.12; Cl86 9.61 6.32 18.17; Cl87 7.59 3.11 17.81; Cl88 11.53 2.98 17.74; Cl89 9.68 3.62 20.35; Cl90 9.87 -0.28 18.59", "the surface after the step": "Si48 9.61 2.74 13.11; Si51 9.61 4.12 15.09; Si58 7.64 5.41 14.91; Si60 11.58 5.41 14.91; Mo85 9.61 4.05 17.79; Cl86 9.61 6.20 18.31; Cl87 7.53 3.20 17.53; Cl88 11.69 3.20 17.53; Cl89 9.61 2.96 19.81"}, "notes_on_the_results": {"doubts": ["The total spin changes between intermediate 1 and intermediate 2. The crossing between the spin states wasn't calculated, and may lie higher or slow the step.", "The total spin changes between saddle 2 and intermediate 3. The crossing between the spin states wasn't calculated, and may lie higher or slow the step."]}}, {"sort": "a reaction in which the face's Si–Si bond parts", "equation": "MoCl₅ → MoCl₅*, with new covalent bonds", "reacting_bonds": {"where_the_path's_search_began": "as in a pose that reacted while it was relaxed", "bonds_to_form": ["Cl88–Si60"], "bonds_to_break": ["Si42–Si60"]}, "outcome": "One saddle was found on the path.", "values": [{"quantity": "barrier, from the bound molecule to the highest saddle", "eV": {"r²SCAN+rVV10": 0.55, "HSE06-D3(BJ)": 0.42, "optB88-vdW": 0.68, "rev-vdW-DF2": 0.66}, "agreement": "The slab's 4 methods with dispersion span 0.26 eV, or 47% of r²SCAN+rVV10's value."}, {"quantity": "energy of the highest saddle, from the reactants apart", "eV": {"r²SCAN+rVV10": 0.06, "HSE06-D3(BJ)": -0.2, "optB88-vdW": 0.04, "rev-vdW-DF2": 0.18}, "agreement": "The slab's 4 methods with dispersion disagree on the sign, and span 0.38 eV, about a value near zero."}, {"quantity": "reaction energy with all the products on the surface, from the reactants apart", "eV": {"r²SCAN+rVV10": -0.02, "HSE06-D3(BJ)": -0.4, "optB88-vdW": 0.07, "rev-vdW-DF2": 0.26}, "agreement": "The slab's 4 methods with dispersion disagree on the sign, and span 0.66 eV."}], "notes": ["Where two minima follow each other on the path, the saddle between them wasn't located. They can differ in conformation or in bonding.", "HSE06-D3(BJ)'s values are less sure, since the program warned of intermediate 1 and the saddle (gap may close, dispersion reference change)."], "states": [{"state": "the saddle", "is": "a saddle", "energy_eV": 0.06, "lengths_Å": {"Cl88–Si60": 2.35, "Si42–Si60": 2.76}, "angles_deg": {"Si42–Si60–Cl88": 163}, "imaginary_wavenumber_per_cm": 191, "bonded_neighbours_Å": {"Si42": "Si31 2.34, Si43 2.36, Si47 2.36, Si60 2.76", "Si60": "H84 1.49, Si51 2.35, Si53 2.36, Si42 2.76, Cl88 2.35", "Cl88": "Si60 2.35, Mo85 2.55"}, "loewdin_charges_e": {"Si42": 0.03, "Si60": 0.31, "Cl88": -0.26, "mean of all atoms": 0.04}, "moments_muB": {"cell": 1.0, "Mo85": 1.45, "Si42": -0.27, "Cl87": 0.14, "Si60": -0.11}, "gap_eV": {"r²SCAN+rVV10": 0.37, "HSE06-D3(BJ)": 0.82}, "dipole_e_Å": -0.82}, {"state": "the path's end", "is": "a minimum", "energy_eV": -0.02, "lengths_Å": {"Cl88–Si60": 2.16, "Si42–Si60": 3.37}, "bonded_neighbours_Å": {"Si42": "Si31 2.33, Si43 2.34, Si47 2.34", "Si60": "H84 1.48, Cl88 2.16, Si53 2.35, Si51 2.36", "Cl88": "Si60 2.16, Mo85 2.71"}, "loewdin_charges_e": {"Si42": 0.02, "Si60": 0.43, "Cl88": -0.21, "mean of all atoms": 0.04}, "moments_muB": {"cell": 1.0, "Mo85": 1.56, "Si42": -0.47, "Cl87": 0.16}, "gap_eV": {"r²SCAN+rVV10": 1.03, "HSE06-D3(BJ)": 1.36}, "dipole_e_Å": -0.74}]}, {"sort": "a swap of its Cl for the hydrogen of the face's Si–H", "equation": "Si–H* + MoCl₅ → Si–Cl* + MoHCl₄", "reacting_bonds": {"where_the_path's_search_began": "at a SiH bonded to three Si", "bonds_to_form": ["Si52–Cl86", "Mo85–H76"], "bonds_to_break": ["Si52–H76"], "bonds_free_to_break_or_stay": ["Mo85–Cl86"]}, "outcome": "One saddle was found on the path.", "values": [{"quantity": "barrier, from the bound molecule to the highest saddle", "eV": {"r²SCAN+rVV10": 0.94, "HSE06-D3(BJ)": 0.84, "optB88-vdW": 0.91, "rev-vdW-DF2": 0.88}, "agreement": "The slab's 4 methods with dispersion span 0.10 eV, or 11% of r²SCAN+rVV10's value."}, {"quantity": "energy of the highest saddle, from the reactants apart", "eV": {"r²SCAN+rVV10": 0.45, "HSE06-D3(BJ)": 0.22, "optB88-vdW": 0.27, "rev-vdW-DF2": 0.4}, "agreement": "The slab's 4 methods with dispersion agree on the sign, and span 0.23 eV, or 51% of r²SCAN+rVV10's value."}, {"quantity": "reaction energy with all the products on the surface, from the reactants apart", "eV": {"r²SCAN+rVV10": -0.65, "HSE06-D3(BJ)": -0.98, "optB88-vdW": -0.7, "rev-vdW-DF2": -0.57}, "agreement": "The slab's 4 methods with dispersion agree on the sign, and span 0.41 eV, or 63% of r²SCAN+rVV10's value."}, {"quantity": "reaction energy with the by-product in the gas, from the reactants apart", "eV": {"r²SCAN+rVV10": -0.16, "HSE06-D3(BJ)": -0.36, "optB88-vdW": -0.12, "rev-vdW-DF2": -0.13}, "agreement": "The slab's 4 methods with dispersion agree on the sign, and span 0.24 eV, or 150% of r²SCAN+rVV10's value."}, {"quantity": "desorption energy of the by-product, which includes the surface's relaxation afterwards, with no barrier searched for", "eV": {"r²SCAN+rVV10": 0.49, "HSE06-D3(BJ)": 0.62, "optB88-vdW": 0.58, "rev-vdW-DF2": 0.45}, "agreement": "The slab's 4 methods with dispersion agree on the sign, and span 0.17 eV, or 35% of r²SCAN+rVV10's value."}], "notes": ["HSE06-D3(BJ)'s values are less sure, since the program warned of the path's start (gap may close)."], "states": [{"state": "the saddle", "is": "a saddle", "energy_eV": 0.45, "lengths_Å": {"Si52–Cl86": 2.9, "Mo85–H76": 1.82, "Si52–H76": 1.65, "Mo85–Cl86": 2.41}, "angles_deg": {"H76–Si52–Cl86": 58, "Mo85–Cl86–Si52": 79, "Si52–H76–Mo85": 154, "Cl86–Mo85–H76": 69}, "imaginary_wavenumber_per_cm": 142, "bonded_neighbours_Å": {"Si52": "H76 1.65, Si57 2.33, Si59 2.33, Si47 2.42", "H76": "Si52 1.65, Mo85 1.82", "Mo85": "H76 1.82, Cl89 2.25, Cl90 2.27, Cl88 2.32, Cl87 2.32, Cl86 2.41", "Cl86": "Mo85 2.41"}, "loewdin_charges_e": {"Si52": 0.3, "H76": -0.15, "Mo85": 1.15, "Cl86": -0.3, "mean of all atoms": 0.04}, "moments_muB": {"cell": 1.0, "Mo85": 0.84}, "gap_eV": {"r²SCAN+rVV10": 0.29, "HSE06-D3(BJ)": 0.76}, "dipole_e_Å": -0.51}, {"state": "the path's end", "is": "a minimum", "energy_eV": -0.65, "lengths_Å": {"Si52–Cl86": 2.14, "Mo85–H76": 1.67, "Si52–H76": 2.92, "Mo85–Cl86": 2.84}, "bonded_neighbours_Å": {"Si52": "Cl86 2.14, Si59 2.34, Si57 2.34, Si47 2.35", "H76": "Mo85 1.67", "Mo85": "H76 1.67, Cl90 2.24, Cl89 2.25, Cl87 2.29, Cl88 2.29, Cl86 2.84", "Cl86": "Si52 2.14, Mo85 2.84"}, "loewdin_charges_e": {"Si52": 0.32, "H76": -0.08, "Mo85": 1.08, "Cl86": -0.19, "mean of all atoms": 0.04}, "moments_muB": {"cell": 1.0, "Mo85": 0.81}, "gap_eV": {"r²SCAN+rVV10": 0.82, "HSE06-D3(BJ)": 1.42}, "dipole_e_Å": -0.47}, {"state": "the surface after the step", "is": "a minimum", "lengths_Å": {"Si52–Cl86": 2.09}, "bonded_neighbours_Å": {"Si52": "Cl86 2.09, Si59 2.34, Si57 2.34, Si47 2.35", "Cl86": "Si52 2.09"}, "loewdin_charges_e": {"Si52": 0.37, "Cl86": -0.25, "mean of all atoms": 0.04}, "gap_eV": {"r²SCAN+rVV10": 2.07, "HSE06-D3(BJ)": 2.51}, "band_edges_from_the_vacuum_eV": {"r²SCAN+rVV10": {"highest_filled": -5.46, "lowest_empty": -3.39}, "HSE06-D3(BJ)": {"highest_filled": -5.7, "lowest_empty": -3.19}}, "dipole_e_Å": -0.11}]}, {"sort": "scission of its Mo–Cl bond", "equation": "MoCl₅ → MoCl₄* + Cl*, opening one of the face's Si–Si bonds", "reacting_bonds": {"where_the_path's_search_began": "with the molecule's Mo brought to a SiH bonded to three Si, and its Cl to a Si atom bonded to four Si, across the bond between those", "bonds_to_form": ["Mo85–Si49", "Cl87–Si46"], "bonds_to_break": ["Mo85–Cl87", "Si49–Si46"]}, "outcome": "Two saddles were found on the path.", "doubts": ["Some of these results are doubtful; see the notes after them."], "values": [{"quantity": "barrier, from the bound molecule to the highest saddle", "eV": {"r²SCAN+rVV10": 1.29, "HSE06-D3(BJ)": 1.11, "optB88-vdW": 1.36, "rev-vdW-DF2": 1.32}, "agreement": "The slab's 4 methods with dispersion span 0.25 eV, or 19% of r²SCAN+rVV10's value."}, {"quantity": "energy of the highest saddle, from the reactants apart", "eV": {"r²SCAN+rVV10": 0.8, "HSE06-D3(BJ)": 0.49, "optB88-vdW": 0.72, "rev-vdW-DF2": 0.84}, "agreement": "The slab's 4 methods with dispersion agree on the sign, and span 0.35 eV, or 44% of r²SCAN+rVV10's value."}, {"quantity": "largest rise to a saddle on the path itself, between the two states that give it in r²SCAN+rVV10", "definition": "The energy of saddle 2 less that of the path's start. It's the path's largest rise from a minimum to a later saddle. It isn't that of the equation as written, since other bonds have changed too (in the path's start, Si49–H73 parted).", "eV": {"r²SCAN+rVV10": 1.45, "HSE06-D3(BJ)": 1.47, "optB88-vdW": 1.42, "rev-vdW-DF2": 1.42}, "agreement": "The slab's 4 methods with dispersion span 0.05 eV, or 3% of r²SCAN+rVV10's value."}, {"quantity": "reaction energy with all the products on the surface, from the reactants apart", "eV": {"r²SCAN+rVV10": 0.09, "HSE06-D3(BJ)": -0.3, "optB88-vdW": -0.03, "rev-vdW-DF2": 0.08}, "agreement": "The slab's 4 methods with dispersion disagree on the sign, and span 0.39 eV, about a value near zero."}], "notes": ["HSE06-D3(BJ)'s values are less sure, since the program warned of saddle 1 and saddle 2 (dispersion reference change)."], "states": [{"state": "saddle 2", "is": "a saddle", "energy_eV": 0.8, "lengths_Å": {"Mo85–Si49": 2.75, "Cl87–Si46": 2.82, "Mo85–Cl87": 3.69, "Si49–Si46": 4.06}, "angles_deg": {"Cl87–Mo85–Si49": 35, "Si46–Si49–Mo85": 138, "Mo85–Cl87–Si46": 157, "Si49–Si46–Cl87": 30}, "imaginary_wavenumber_per_cm": 258, "bonded_neighbours_Å": {"Si46": "Si37 2.32, Si39 2.32, Si28 2.34", "Si49": "H73 1.60, Cl87 2.13, Si58 2.36, Si56 2.36, Mo85 2.75", "Mo85": "H73 1.85, Cl86 2.25, Cl90 2.29, Cl89 2.29, Cl88 2.29, Si49 2.75", "Cl87": "Si49 2.13"}, "loewdin_charges_e": {"Si46": 0.1, "Si49": 0.42, "Mo85": 1.0, "Cl87": -0.16, "mean of all atoms": 0.04}, "moments_muB": {"cell": 1.0, "Mo85": 1.2, "Si46": -0.31, "Cl88": 0.13}, "gap_eV": {"r²SCAN+rVV10": 0.4, "HSE06-D3(BJ)": 0.56}, "dipole_e_Å": -0.86, "other_bonds_since_the_reactants": "H73–Mo85 formed"}, {"state": "the path's end", "is": "a minimum", "energy_eV": 0.08, "lengths_Å": {"Mo85–Si49": 2.48, "Cl87–Si46": 2.16, "Mo85–Cl87": 4.16, "Si49–Si46": 4.38}, "bonded_neighbours_Å": {"Si46": "Cl87 2.16, Si37 2.33, Si39 2.33, Si28 2.37", "Si49": "H73 1.60, Si58 2.36, Si56 2.36, Mo85 2.48, Cl87 2.63", "Mo85": "H73 1.94, Cl86 2.24, Cl88 2.29, Cl90 2.30, Cl89 2.31, Si49 2.48", "Cl87": "Si46 2.16, Si49 2.63"}, "loewdin_charges_e": {"Si46": 0.32, "Si49": 0.22, "Mo85": 1.0, "Cl87": -0.18, "mean of all atoms": 0.04}, "moments_muB": {"cell": 1.0, "Mo85": 0.84}, "gap_eV": {"r²SCAN+rVV10": 1.11, "HSE06-D3(BJ)": 1.88}, "dipole_e_Å": -0.76, "other_bonds_since_the_reactants": "Si49–Cl87 and H73–Mo85 formed"}], "notes_on_the_results": {"doubts": ["At the path's start Mo85–Cl87 parted already. No saddle was located for that, and one may lie higher.", "By the path's start, Si49–H73 parted too. The energies include that.", "The total spin changes between saddle 1 and intermediate 1. The crossing between the spin states wasn't calculated, and may lie higher or slow the step.", "The total spin changes between intermediate 1 and saddle 2. The crossing between the spin states wasn't calculated, and may lie higher or slow the step.", "The program warned of the electronic state or energy of intermediate 1 (changed spin)."]}}], "rates": {"about": "Rates are by transition-state theory, from each named method's energies on r²SCAN+rVV10's structures, with a value for each temperature. The spread is the range of the methods' logarithms. rev-vdW-DF2 and optB88-vdW are close kin, so their agreement shows little. Gases are ideal, with their translation, rigid rotation, symmetry number and spin. Calculated vibrations are r²SCAN+rVV10's harmonic ones, of the whole molecule and of the surface's light atoms that it engages. A small imaginary one counts as real, and any under 50 cm⁻¹ is raised to that. Estimated vibrations come from a rule of ours, which turns a gas's rigid motions into soft vibrations and is fitted to calculated ones, so their prefactors are only typical ones. On 919 calculated states, most of them outside that fit, it misses the free energy's thermal part by 12% on average (about 13-fold in a rate at 280 °C), and by far more with bulky ligands, so it's shifted to match a like calculated state where there is one. Every site is taken to cover 0.2 nm², to match the calculated one, to ignore its neighbours and to trap each molecule that strikes it while it's empty. Desorption follows from that by detailed balance. “At once” marks a constant over kT/h, about 10¹³ s⁻¹, where this theory fails and no spread is given. A reaction's rate is how fast an unreacted site is converted for good, if that were its only reaction. A product can fall back until its by-product leaves, or until a further step uses it up, which is assumed to take a second. Only the time that a site spends unreacted is counted, so a rate can exceed that step's. The rate includes the wait for a molecule, so it can't exceed the collisions, and methods that all reach that limit may still differ on the barrier. Tunnelling, other conformers and a weakly bound molecule's free gliding are left out, so the spread isn't the whole error. These are single steps on an ideal face, and not rates of growth.", "celsius": [150, 250, 350, 450], "gas_pressure_Pa": 10, "log10_collisions_with_a_site_per_second": [4.2, 4.1, 4.1, 4.1], "the_whole_molecule": {"vibrations": "calculated", "entropy_of_adsorption_J_per_mol_K_at_250_C_and_1_bar": -167, "desorption": {"log10_prefactor_per_second_at_250_C": 16.6, "arrhenius_activation_energy_eV_at_250_C": {"r²SCAN+rVV10": 0.38, "optB88-vdW": 0.53, "HSE06-D3(BJ)": 0.51}, "log10_rate_constant_per_second": {"r²SCAN+rVV10": [12.1, 13.0, "at once", "at once"], "rev-vdW-DF2": [12.3, "at once", "at once", "at once"], "optB88-vdW": [10.3, 11.5, 12.3, 12.9], "HSE06-D3(BJ)": [10.6, 11.7, 12.5, 13.0], "spread": [2.0, null, null, null]}}, "log10_share_of_sites_taken_if_it_did_not_react": {"r²SCAN+rVV10": [-7.9, -8.8, -9.4, -9.9], "rev-vdW-DF2": [-8.1, -9.0, -9.6, -10.0], "optB88-vdW": [-6.1, -7.4, -8.2, -8.8], "HSE06-D3(BJ)": [-6.4, -7.6, -8.4, -9.0], "spread": [2.0, 1.6, 1.4, 1.2]}}, "reactions": [{"equation": "Si–H* + MoCl₅ → Si–MoCl₄* + HCl", "vibrations": "calculated", "over_its_transition_state_from_the_bound_molecule": {"log10_prefactor_per_second_at_250_C": 15.0, "arrhenius_activation_energy_eV_at_250_C": {"r²SCAN+rVV10": 1.05, "rev-vdW-DF2": 1.28, "optB88-vdW": 1.29, "HSE06-D3(BJ)": 0.64}, "log10_rate_constant_per_second": {"r²SCAN+rVV10": [2.6, 4.9, 6.5, 7.7], "rev-vdW-DF2": [-0.3, 2.6, 4.6, 6.1], "optB88-vdW": [-0.4, 2.5, 4.5, 6.0], "HSE06-D3(BJ)": [7.4, 8.9, 9.9, 10.6], "spread": [7.8, 6.4, 5.4, 4.6]}}, "log10_reverse_rate_constant_per_second": {"r²SCAN+rVV10": [11.9, 12.3, 12.5, 12.6], "rev-vdW-DF2": [8.9, 9.8, 10.4, 10.8], "optB88-vdW": [9.5, 10.3, 10.8, 11.2], "HSE06-D3(BJ)": ["at once", "at once", "at once", "at once"]}, "desorption_of_its_by_product": {"log10_prefactor_per_second_at_250_C": 14.4, "arrhenius_activation_energy_eV_at_250_C": {"r²SCAN+rVV10": 0.25, "rev-vdW-DF2": 0.22, "optB88-vdW": 0.28, "HSE06-D3(BJ)": 0.27}, "log10_rate_constant_per_second": {"r²SCAN+rVV10": [11.4, 12.0, 12.4, 12.7], "rev-vdW-DF2": [11.7, 12.3, 12.6, 12.8], "optB88-vdW": [11.1, 11.7, 12.1, 12.4], "HSE06-D3(BJ)": [11.2, 11.8, 12.2, 12.5], "spread": [0.6, 0.6, 0.5, 0.4]}}, "log10_chance_that_a_colliding_molecule_reacts_before_it_leaves": {"r²SCAN+rVV10": [-10.2, -8.5, -7.3, -6.5], "rev-vdW-DF2": [-12.6, -10.5, -9.1, -8.0], "optB88-vdW": [-10.7, -9.0, -7.8, -6.9], "HSE06-D3(BJ)": [-5.2, -4.4, -3.8, -3.4], "spread": [7.4, 6.1, 5.3, 4.6]}, "log10_rate_per_site_per_second_if_it_were_the_only_reaction": {"r²SCAN+rVV10": [-6.0, -4.3, -3.2, -2.4], "rev-vdW-DF2": [-8.4, -6.3, -4.9, -3.9], "optB88-vdW": [-6.5, -4.9, -3.7, -2.9], "HSE06-D3(BJ)": [-1.0, -0.2, 0.3, 0.7], "spread": [7.4, 6.1, 5.2, 4.6]}}, {"equation": "MoCl₅ → MoCl₅*, with new covalent bonds", "note": "By r²SCAN+rVV10 at 150 °C its product mostly falls back, so its rate rests on the assumed further step, and would be higher if that is quicker.", "vibrations": "calculated and estimated", "over_its_transition_state_from_the_bound_molecule": {"log10_prefactor_per_second_at_250_C": 12.2, "log10_rate_constant_per_second": {"r²SCAN+rVV10": [5.3, 6.6, 7.5, 8.2], "rev-vdW-DF2": [4.0, 5.6, 6.7, 7.4], "optB88-vdW": [3.8, 5.4, 6.5, 7.3], "HSE06-D3(BJ)": [6.9, 7.9, 8.6, 9.1], "spread": [3.1, 2.5, 2.1, 1.8]}}, "log10_rate_per_site_per_second_if_it_were_the_only_reaction": {"r²SCAN+rVV10": [-14.2, -14.1, -14.0, -13.9], "rev-vdW-DF2": [-17.6, -16.8, -16.3, -15.9], "optB88-vdW": [-15.3, -15.0, -14.8, -14.6], "HSE06-D3(BJ)": [-9.6, -10.4, -10.9, -11.3], "spread": [8.0, 6.4, 5.4, 4.6]}}, {"equation": "Si–H* + MoCl₅ → Si–Cl* + MoHCl₄", "vibrations": "calculated", "over_its_transition_state_from_the_bound_molecule": {"log10_prefactor_per_second_at_250_C": 12.2, "log10_rate_constant_per_second": {"r²SCAN+rVV10": [1.3, 3.4, 4.8, 5.8], "rev-vdW-DF2": [2.1, 4.0, 5.3, 6.3], "optB88-vdW": [1.7, 3.7, 5.1, 6.0], "HSE06-D3(BJ)": [2.5, 4.3, 5.6, 6.5], "spread": [1.2, 0.9, 0.8, 0.7]}}, "log10_rate_per_site_per_second_if_it_were_the_only_reaction": {"r²SCAN+rVV10": [-6.6, -5.5, -4.7, -4.0], "rev-vdW-DF2": [-6.0, -5.0, -4.2, -3.7], "optB88-vdW": [-4.5, -3.7, -3.2, -2.8], "HSE06-D3(BJ)": [-3.9, -3.3, -2.8, -2.4], "spread": [2.7, 2.2, 1.9, 1.6]}}, {"equation": "MoCl₅ → MoCl₄* + Cl*, opening one of the face's Si–Si bonds", "note": "By r²SCAN+rVV10 at 150 °C its product mostly falls back, so its rate rests on the assumed further step, and would be higher if that is quicker.", "vibrations": "calculated and estimated", "over_its_transition_state_from_the_bound_molecule": {"log10_prefactor_per_second_at_250_C": 12.2, "log10_rate_constant_per_second": {"r²SCAN+rVV10": [-3.5, -0.5, 1.5, 3.0], "rev-vdW-DF2": [-3.9, -0.8, 1.3, 2.8], "optB88-vdW": [-4.4, -1.2, 1.0, 2.5], "HSE06-D3(BJ)": [-1.3, 1.3, 3.0, 4.3], "spread": [3.1, 2.5, 2.0, 1.8]}}, "log10_rate_per_site_per_second_if_it_were_the_only_reaction": {"r²SCAN+rVV10": [-15.5, -15.1, -14.9, -14.7], "rev-vdW-DF2": [-15.4, -15.1, -14.8, -14.6], "optB88-vdW": [-14.1, -14.0, -14.0, -13.9], "HSE06-D3(BJ)": [-10.8, -11.4, -11.7, -12.0], "spread": [4.7, 3.7, 3.2, 2.7]}}]}, "run_times": ["placing of the adsorbate's starts, by geometry alone: 2 s on 4 vCPUs (AMD EPYC).", "relaxations with a learned potential, and not DFT, 2 runs (90 atoms): 1 to 21 s each on one shared H100.", "anneals by molecular dynamics, and relaxations with a learned potential, and not DFT, 5 runs (84 to 90 atoms): 44 to 56 s each on one shared H100.", "search for poses with the learned potential PET-MAD-S 1.6.0 and D3 (90 atoms): 981 s on 16 vCPUs (AMD EPYC).", "r²SCAN+rVV10 relaxation, with the learned potential PET-MAD choosing the steps, 19 runs (84 to 90 atoms): 37 to 893 s each on 16 vCPUs (AMD EPYC, Intel Xeon).", "r²SCAN+rVV10 single point, with a search for lower electronic states, 34 runs (84 to 90 atoms): 64 to 1,677 s each on 16 vCPUs (AMD EPYC, Intel Xeon).", "r²SCAN+rVV10 relaxation of a molecule in the DFT code, with the learned potential PET-MAD choosing the steps, 3 runs (2 to 6 atoms): 15 to 216 s each on 8 vCPUs (AMD EPYC, Intel Xeon).", "r²SCAN+rVV10 single point of a molecule in the DFT code, with a search for lower electronic states, 3 runs (2 to 6 atoms): 16 to 99 s each on 8 vCPUs (AMD EPYC, Intel Xeon).", "search for the step's paths with the learned potential PET-MAD and D3(BJ), 3 runs (90 atoms): 1,635 to 2,742 s each on 16 vCPUs (AMD EPYC, Intel Xeon).", "first guesses at the step's saddles with the learned potential PET-MAD and D3(BJ), 3 runs (90 atoms): 180 to 258 s each on 16 vCPUs (AMD EPYC, Intel Xeon).", "searches for saddles and their ends with a learned potential, and not DFT, 9 runs (90 atoms): 8 to 541 s each on one shared H100.", "turning groups about their bonds, with no energies, 3 runs: 3 s each on 4 vCPUs (AMD EPYC, Intel Xeon).", "checks of the proposed structures with the learned potential PET-MAD and D3(BJ), 3 runs (90 atoms): 85 to 149 s each on 8 vCPUs (AMD EPYC).", "r²SCAN+rVV10 search for saddles and their ends in the DFT code, with the learned potential PET-MAD choosing the steps, 4 runs (90 atoms): 3,039 to 12,635 s each on 32 vCPUs (AMD EPYC, Intel Xeon).", "rev-vdW-DF2 single point of a molecule in the DFT code, with a search for lower electronic states, 3 runs (2 to 6 atoms): 24 to 96 s each on 8 vCPUs (AMD EPYC, Intel Xeon).", "optB88-vdW single point of a molecule in the DFT code, with a search for lower electronic states, 3 runs (2 to 6 atoms): 25 to 103 s each on 8 vCPUs (AMD EPYC, Intel Xeon).", "HSE06-D3(BJ) single point of a molecule in the DFT code, with a search for lower electronic states (6 atoms): 12 s on one H200.", "HSE06-D3(BJ) single point of a molecule in the DFT code, with a search for lower electronic states (6 atoms): 28 s on 16 vCPUs (AMD EPYC).", "rev-vdW-DF2 single point, with a search for lower electronic states, 4 runs (84 to 90 atoms): 56 to 465 s each on 16 vCPUs (AMD EPYC, Intel Xeon).", "optB88-vdW single point, with a search for lower electronic states, 4 runs (84 to 90 atoms): 108 to 200 s each on 16 vCPUs (AMD EPYC, Intel Xeon).", "HSE06-D3(BJ) single point, with a search for lower electronic states, 4 runs (84 to 90 atoms): 251 to 2,453 s each on 16 vCPUs (AMD EPYC, Intel Xeon).", "rev-vdW-DF2 single points on 4 structures in the DFT code, with a search for lower electronic states, 2 runs (90 atoms): 360 to 850 s each on 16 vCPUs (AMD EPYC, Intel Xeon).", "optB88-vdW single points on 4 structures in the DFT code, with a search for lower electronic states, 2 runs (90 atoms): 649 to 974 s each on 16 vCPUs (Intel Xeon).", "HSE06-D3(BJ) single points on 4 structures in the DFT code, with a search for lower electronic states, 2 runs (90 atoms): 1,926 to 2,253 s each on 16 vCPUs (Intel Xeon).", "HSE06-D3(BJ) single point of a molecule in the DFT code, with a search for lower electronic states (2 atoms): 28 s on 8 vCPUs (Intel Xeon).", "rev-vdW-DF2 single points on 6 structures in the DFT code, with a search for lower electronic states (90 atoms): 2,093 s on 16 vCPUs (Intel Xeon).", "optB88-vdW single points on 6 structures in the DFT code, with a search for lower electronic states (90 atoms): 2,336 s on 16 vCPUs (Intel Xeon).", "HSE06-D3(BJ) single points on 6 structures in the DFT code, with a search for lower electronic states (90 atoms): 6,234 s on 16 vCPUs (Intel Xeon).", "rev-vdW-DF2 single points on 3 structures in the DFT code, with a search for lower electronic states (90 atoms): 912 s on 16 vCPUs (Intel Xeon).", "optB88-vdW single points on 3 structures in the DFT code, with a search for lower electronic states (90 atoms): 366 s on 16 vCPUs (AMD EPYC).", "HSE06-D3(BJ) single points on 3 structures in the DFT code, with a search for lower electronic states (90 atoms): 4,050 s on 16 vCPUs (Intel Xeon).", "r²SCAN+rVV10 force constants by finite differences in the DFT code, 10 runs (84 to 90 atoms): 105 to 3,400 s each on 16 vCPUs (AMD EPYC, Intel Xeon).", "r²SCAN+rVV10 force constants by finite differences in the DFT code, 3 runs (2 to 6 atoms): 82 to 429 s each on 8 vCPUs (AMD EPYC, Intel Xeon)."]}